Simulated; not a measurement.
{"formula": "Pb2YUS6", "space_group": "R3", "property": "orbital make-up of the electronic states", "method": {"name": "r²SCAN+rVV10, with Löwdin's projections of the states", "program": "our DFT code", "known_error": "In our tests on 61 crystals, our DFT code and VASP agreed within 0.05 eV on a centre and 1 point on a share nine times in ten, but another choice of orbitals often changes a share by 10 to 60% of itself, and typically moves a centre by 0.1 eV, or by 0.3 for an early metal's d and 0.7 for a metal's p."}, "notes": ["Our DFT code projects the states on free atoms' orbitals, made orthogonal by Löwdin's method, and our own script averages over energy, so counts and shares are approximate.", "A shell's centre is the mean energy of the middle 80% of its filled states, over all its element's atoms, and its marks are the means around their 10% and 90% points. Its count includes its share of the bonds, so a formally empty shell has one too.", "Energies are from the valence-band top, and states are counted down to −12 eV, or −17 for Pb 6s, Pb 6p, Y 4d, U 6d and S 3p. A shell may have gaps between its marks, so its centre is a mean and needn't be a level. Weight in a distant band can pull a mark far out, and the centre too.", "In reality the 5f states of U are much changed by spin–orbit coupling and by correlation, which are left out, so their figures are only a rough guide.", "The shares of the highest filled and the lowest empty state are means over any states that are degenerate with them. Those within 0.3 eV can differ, since a flatter band nearby can outweigh that state.", "The rest of the states lies in shells that aren't named, such as most elements' outer s, or in no orbital, as between the atoms. Most metals' empty p shells aren't projected on, so their neighbours' counts and shares take in part of that weight.", "The d shells of Y and U are wide enough to take in part of the neighbours' states, so their weight in the filled states can be too high.", "These states are calculated without spin–orbit coupling, which would split Pb 6p.", "The remaining notes are on the crystal's structure and ground state.", "A partly filled 5f shell has several states in r²SCAN, and a calculation can end in one that is up to 0.1 eV per atom above the lowest, with another gap and another ranking of the magnetic orders.", "The ground state's moments on uranium are the spins alone, without the orbital moments that spin–orbit coupling brings. The real moments on uranium, and their order, may be quite different, or they may vanish.", "r²SCAN puts the filled 5f levels of uranium too high and the empty ones too low, so the real gap may be much wider than r²SCAN's.", "With spin–orbit coupling a gap in r²SCAN+rVV10 is usually too narrow, so it needn't be nearer the real one than the gap without.", "r²SCAN+rVV10 can choose the wrong magnetic order, or give one to a crystal that really has none."], "structure": {"cell": {"a": 7.153, "c": 17.985}, "sites": [["Pb", "3a", 0, 0, 0], ["Pb", "3a", 0, 0, 0.4968], ["Y", "3a", 0, 0, 0.2091], ["U", "3a", 0, 0, 0.7061], ["S", "9b", 0.0665, 0.3393, 0.7814], ["S", "9b", 0.069, 0.7121, 0.2829]], "relaxed_in": "r²SCAN+rVV10", "starting_structure": "a calculated one from the Alexandria database"}, "values": {"filled_shells": {"Pb 6s": {"electrons_per_atom": 1.9, "centre_eV": -6.51, "lower_mark_eV": -9.0, "upper_mark_eV": -0.9}, "Pb 6p": {"electrons_per_atom": 1.4, "centre_eV": null, "lower_mark_eV": null, "upper_mark_eV": -1.5}, "Y 4d": {"electrons_per_atom": 1.7, "centre_eV": null, "lower_mark_eV": null, "upper_mark_eV": -1.2}, "U 6d": {"electrons_per_atom": 2.6, "centre_eV": null, "lower_mark_eV": null, "upper_mark_eV": -1.3}, "U 5f": {"electrons_per_atom": 2.8, "centre_eV": -0.85, "lower_mark_eV": -2.3, "upper_mark_eV": 0.0}, "S 3p": {"electrons_per_atom": 4.6, "centre_eV": -1.98, "lower_mark_eV": -3.6, "upper_mark_eV": -0.7}}, "shares_within_0.3_eV_of_the_valence_band_top_percent": {"U 5f": 55, "S 3p": 37, "Pb 6s": 5, "U 6d": 1, "Y 4d": 1, "the rest": 2}, "shares_within_0.3_eV_of_the_conduction_band_bottom_percent": {"U 5f": 70, "S 3p": 18, "Y 4d": 5, "Pb 6p": 1, "the rest": 4}, "shares_of_the_highest_filled_state_percent": {"U 5f": 79, "S 3p": 17, "Pb 6s": 2, "the rest": 2}, "shares_of_the_lowest_empty_state_percent": {"U 5f": 71, "S 3p": 14, "Y 4d": 7, "Pb 6p": 3, "U 6d": 1, "the rest": 4}}, "ground_state": {"method": "r²SCAN+rVV10", "program": "our DFT code", "energy_above_hull_meV_per_atom": 44, "magnetic_order": "antiferromagnetic"}, "notes_on_the_results": {"notes": ["Part of Pb 6p lies far down, among the s bands, which pull its lower mark down to −11.7 eV, and can pull its centre too, which comes out at −3.68 eV, so neither is given as a value.", "Part of Y 4d lies far down, among the s bands, which pull its lower mark down to −11.6 eV, and can pull its centre too, which comes out at −3.59 eV, so neither is given as a value.", "Part of U 6d lies far down, among the s bands, which pull its lower mark down to −12.0 eV, and can pull its centre too, which comes out at −4.59 eV, so neither is given as a value.", "The remaining notes are on the crystal's structure and ground state.", "The spins lie 7.2 Å or more apart and hardly couple, so they would be paramagnetic at all but the lowest temperatures."]}, "run_times": {"this_property": ["Our DFT code, r²SCAN+rVV10 single point with density of states (20 atoms, 4×4×4 k-mesh, 9×9×9 k-mesh for the density of states, spin-polarised): 4.0 min on 16 vCPUs (Intel Xeon)."]}}